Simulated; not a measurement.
{"formula": "W3MoTe2Se4S2", "space_group": "P3m1", "property": "band gap under pressure", "method": {"name": "r²SCAN+rVV10, from cells of slightly less and more volume with the shape and atoms relaxed, at 0 K", "program": "dft", "known_error": "In our tests of r²SCAN on nine mostly stiff crystals without moments, the gap's dE/d ln V was on average 1.0 eV from the measured one and its dE/dP 7 meV per GPa, though a soft crystal's error per GPa can be many times that."}, "notes": ["Its molecules, chains or layers are only weakly bound to one another, so the modulus, and any slope per GPa, is rough."], "caution": "Some of these results are doubtful; see the notes after them.", "values": {"gap_slope_with_pressure_meV_per_GPa": 5.3, "gap_slope_with_log_volume_eV": -0.2, "least_direct_gap_slope_with_log_volume_eV": -1.53, "hydrostatic_bulk_modulus_GPa": 38.2}, "structure": {"cell": {"a": 3.32, "c": 26.539}, "sites": [["W", "1a", 0, 0, 0], ["W", "1a", 0, 0, 0.4995], ["W", "1b", "1/3", "2/3", 0.7611], ["Mo", "1b", "1/3", "2/3", 0.2387], ["Te", "1b", "1/3", "2/3", 0.4282], ["Te", "1b", "1/3", "2/3", 0.5707], ["Se", "1a", 0, 0, 0.1764], ["Se", "1a", 0, 0, 0.3009], ["Se", "1a", 0, 0, 0.6986], ["Se", "1a", 0, 0, 0.8236], ["S", "1b", "1/3", "2/3", 0.0571], ["S", "1b", "1/3", "2/3", 0.9429]], "relaxed_in": "r²SCAN+rVV10", "starting_structure": "a calculated one from the Alexandria database"}, "ground_state": {"method": "r²SCAN+rVV10", "program": "dft", "energy_above_hull_meV_per_atom": 66, "band_gap_eV": 0.07, "band_gap_with_spin_orbit_eV": 0.0, "magnetic_order": "none"}, "notes_on_the_results": {"notes": ["With 1% less and more volume (steps of 0.01 in ln V), and the shape and atoms relaxed, the pressure changes by +0.40 and −0.36 GPa, which is a bulk modulus of 38.2 GPa. Each 1% of volume changes a by 0.12% and c by 0.76%.", "The r²SCAN+rVV10 gap changes by +2 meV when squeezed and by −2 meV when stretched, so dE/d ln V is −0.20 eV and dE/dP is 5.3 meV per GPa.", "The least direct gap changes by +15 meV when squeezed and by −15 meV when stretched, so its dE/d ln V is −1.53 eV and its dE/dP is 40.1 meV per GPa.", "A slope of under 1 eV in the volume is within the method's error, so even its sign is unsure.", "Spin–orbit coupling closes the gap in r²SCAN+rVV10, so these values, which leave it out, may be far off.", "The remaining notes are on the crystal's structure and ground state.", "The crystal's relaxation moved far from the starting structure.", "In r²SCAN+rVV10, a gap as narrow as this crystal's is often half the real one, or less.", "Spin–orbit coupling takes the ground state's density of states at the Fermi level from 0.00 to 0.03 per eV per atom."]}, "run_times": {"this_property": ["r²SCAN+rVV10 relaxation in a fixed cell, 5 runs (12 atoms, 441 k-points): from 16 s (1 step) to 41 s (5 steps) on 16 vCPUs (AMD EPYC), summing to 2.4 min.", "r²SCAN+rVV10 single point with band energies, 3 runs (12 atoms, 225 k-points, bands at 104 k-points): 19 to 23 s each on 16 vCPUs (AMD EPYC), summing to 63 s.", "Together these used 54 vCPU-minutes."]}}